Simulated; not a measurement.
{"formula": "Cu2CoGa", "space_group": "F-43m", "property": "magnetocrystalline anisotropy and orbital moments", "method": {"name": "r²SCAN with spin–orbit coupling, in the projected form, by second variation, summed by tetrahedra", "program": "dft", "known_error": "On 20 ferromagnetic metals in our tests, given their measured structures and orders, it had the measured easy direction for 16 and the anisotropy constant within a factor of two for 10, but another order can reverse its sign. r²SCAN has no unique form for spins that can tilt. On 60 random magnets with small cells, in the DFT code but with smearing, older PAW data and coarser k-meshes, the spin–orbit part in its multicollinear form, which we trust less, differed from the projected form's by a median of 21%, and had the other sign for 6. In the projected form, second variation came within 10% of self-consistent runs for 56 of the 58 of those that had both."}, "notes": ["The anisotropy is for 0 K, and includes the dipolar energy. We haven't tested the orbital moments against measurements.", "The remaining notes are on the crystal's structure and ground state.", "r²SCAN puts the magnetic metals Cr, Fe and Co too low in energy beside many of their compounds, so one that has been made can seem unstable, most of all where that element is among its competing phases.", "r²SCAN can give a metal moments that are too large, or that the real one lacks, and can choose the wrong order."], "structure": {"cell": {"a": 5.765}, "sites": [["Cu", "4a", 0, 0, 0], ["Cu", "4c", 0.25, 0.25, 0.25], ["Co", "4b", 0.5, 0.5, 0.5], ["Ga", "4d", 0.75, 0.75, 0.75]], "relaxed_in": "r²SCAN", "starting_structure": "a calculated one from the Open Quantum Materials Database"}, "values": {"anisotropy_constant_MJ_per_m3": 0.14, "anisotropy_energy_meV_per_magnetic_atom": 0.042, "easy_axis": "c", "direction_is_clear_of_the_k_point_error": true, "orbital_moments_μB": {"spins along c": {"Co": 0.067}, "spins along a": {"Co": 0.068}}}, "ground_state": {"method": "r²SCAN", "program": "dft", "energy_above_hull_meV_per_atom": 61, "magnetic_order": "antiferromagnetic"}, "notes_on_the_results": {"notes": ["In the calculated order, spins are opposed in 2/3 of the Co–Co pairs at 4.08 Å and in none at 5.76 Å. The real crystal's pattern can be another.", "Spin–orbit coupling is added to the collinear state by second variation. In r²SCAN the spin moments within atomic spheres are Co ±1.58 μB.", "The easy axis is c. Spins at right angles to it, along a, cost 0.042 meV per magnetic atom more, so K = 0.141 MJ/m³, to within about 0.017 from the k-points and how they are summed. The order has less symmetry than the crystal, and this is for the domain whose spins are reversed by the shortest step along [011] and kept by that along [110].", "In meV per magnetic atom, the energy along a less that along c is made of +0.056 from spin–orbit coupling in second variation with smearing, −0.006 from removing the smearing and −0.008 from the dipolar fields between the atoms (without a sample's shape). Half the change in each element's spin–orbit energy is Cu −0.031, Co +0.071, Ga +0.013. That splits what two elements cause together equally between them, and would add up to the first part if second order were exact.", "Orbital moments are means over a site's atoms, projected on orthogonalised (Löwdin) atomic orbitals, in second variation, and positive where parallel to the atom's spin.", "The dipolar part is summed over the spin density of the run without spin–orbit coupling. It leaves out each atom's field on itself, taking an atom to be all the points that lie nearest to it.", "In its projected form, r²SCAN sees the spin density only along the direction that is being tested, so a tilt of the spins away from that direction has no exchange field.", "The finest k-mesh has 4,536 points. The directions' energies are summed on it by tetrahedra, which have no smearing but converge more slowly with the k-mesh. The density, the spin and orbital moments and the elements' shares have a Gaussian smearing of 0.1 eV. The PAW data and the cutoff, of 561 eV, are the defaults of the DFT code."]}, "run_times": {"this_property": ["r²SCAN single point (8 atoms, 567 k-points, spin-polarised): 29 s on 4 vCPUs (Intel Xeon).", "NumPy and SciPy, dipolar sum over the spin density: 4 s on 4 vCPUs (Intel Xeon).", "r²SCAN single point with force-theorem magnetic anisotropy, continued from the converged state (8 atoms, 567 k-points, 4,536-point k-mesh for the non-self-consistent bands, spin-polarised): 4.7 min on 4 vCPUs (Intel Xeon).", "Together these used 21 vCPU-minutes."]}}